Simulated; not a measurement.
{"formula": "Ca5Rh2Bi", "space_group": "I4/mcm", "property": "relaxed structure and formation energy", "method": {"name": "r²SCAN", "program": "our DFT code", "known_error": "On alloys and other crystals with few anions or none in our tests, it missed measured formation enthalpies by 0.05 eV per atom and volumes by 1.5% on average. Its competing phases and elements may have used any of our builds. Put on one zero, their energies agreed within 0.13 meV per atom in nine of ten, but about one magnetic run in fifty ended in another state."}, "notes": ["A learned potential took the relaxation's first steps, and DFT finished it. No distortion of lower symmetry was looked for, except any that an order of spins or orbitals brings, so the crystal may be unstable against one.", "The values with spin–orbit coupling rest on a further run, with no atom moved and the spins started along c. All the others leave it out. In our tests on six compounds, our DFT code and VASP differed by 0.01 eV per atom on average in the coupling's effect on the formation energy.", "The hull is built from a list of measured and predicted phases of these elements, in the same method. Most of those were relaxed by a learned potential and then loosely by DFT, which in a few left the potential's cell as it was.", "In our tests the cohesive energies of 22 transition metals missed by 0.4 eV per atom on average, and a compound carries its elements' errors in proportion.", "Without spin–orbit coupling, which lowers free atoms of Tl, Pb, Bi and Po, the cohesive energy is too high.", "The states at the Fermi level are averaged over about 0.1 eV.", "A label such as Ca1 counts that element's sites, in the structure's order.", "The formation energy is relative to fcc Ca, fcc Rh and rhombohedral Bi.", "Our list of phases has no other structure of this formula, so none was compared."], "caution": "Some of these results are doubtful; see the notes after them.", "values": {"formation_energy_eV_per_atom": -0.595, "energy_above_hull_meV_per_atom": 0, "cohesive_energy_eV_per_atom": 3.54, "band_gap_eV": 0.0, "states_at_fermi_level_per_eV_per_atom": 0.45, "unenhanced_sommerfeld_coefficient_mJ_per_K2_per_mol_of_atoms": 1.07, "density_g_per_cm3": 4.63, "volume_Å3_per_atom": 27.59, "magnetic_order": "ferromagnetic", "kind_of_order_is_decided_in_this_method": false, "net_moment_μB_per_formula_unit": 0.34, "formation_energy_with_spin_orbit_eV_per_atom": -0.585, "band_gap_with_spin_orbit_eV": 0.0, "dimensions_of_bonding": 3, "is_polar": false, "nearest_neighbours_Å": {"Rh–Rh": 2.64, "Ca–Rh": 2.97, "Ca–Bi": 3.38}, "neighbours": {"Ca1": "4 Rh at 3.08 Å, 8 Ca at 3.44 Å and 2 Bi at 3.68 Å", "Ca2": "3 Rh (1 at 2.97 and 2 at 2.98 Å), 2 Bi at 3.38 Å and 4 Ca (2 at 3.44, 1 at 3.75 and 1 at 3.81 Å)", "Rh": "1 Rh at 2.64 Å and 8 Ca (2 at 2.97, 4 at 2.98 and 2 at 3.08 Å)", "Bi": "10 Ca (8 at 3.38 and 2 at 3.68 Å)"}, "lowest_mixture_of_other_formulas": [{"formula": "Ca5Rh2", "space_group": "C2/c", "share_of_atoms": 0.51, "formation_energy_eV_per_atom": -0.333, "structure_is_from": "Alexandria"}, {"formula": "Ca5Bi3", "space_group": "Pnma", "share_of_atoms": 0.333, "formation_energy_eV_per_atom": -1.042, "structure_is_from": "the Materials Project"}, {"formula": "CaRh2", "space_group": "P6_3/mmc", "share_of_atoms": 0.156, "formation_energy_eV_per_atom": -0.448, "structure_is_by_analogy": true}], "energy_above_that_mixture_meV_per_atom": -8}, "structure": {"cell": {"a": 7.746, "c": 14.713}, "sites": [["Ca", "4c", 0, 0, 0], ["Ca", "16l", 0.1713, 0.6713, 0.1293], ["Rh", "8h", 0.3796, 0.8796, 0], ["Bi", "4a", 0, 0, 0.25]], "relaxed_in": "r²SCAN", "before_relaxation": {"source": "a guess, made by putting other elements into another crystal's structure, and relaxing or resizing it with learned potentials", "space_group": "I4/mcm", "cell": {"a": 7.711, "c": 15.072}, "sites": [["Ca", "4c", 0, 0, 0], ["Ca", "16l", 0.1737, 0.6737, 0.1275], ["Rh", "8h", 0.381, 0.881, 0], ["Bi", "4a", 0, 0, 0.25]]}}, "notes_on_the_results": {"notes": ["The relaxed crystal is itself among the listed phases, one built by analogy with a form of Ca₅Zn₂Bi.", "The magnetic order is undecided, since no order with opposed spins was tried. DFT often gives a metal weak moments that the real one lacks, so this one's may not be real.", "Its states at the Fermi level have no value with spin–orbit coupling, since the ground state and the further runs with it and without it don't all have the same net moment, which may or may not be the coupling's doing."]}, "run_times": {"relaxation_and_ground_state": ["The learned potential PET-MAD, first guess at the structure, which DFT may not use (16 atoms): 8 s on 4 vCPUs (Intel Xeon).", "Our DFT code, r²SCAN single point, 4 runs (16 atoms): from 12 s (75 k-points, light settings) to 32 s (75 k-points, spin-polarised, light settings) on 4 vCPUs, summing to 86 s.", "Our DFT code, r²SCAN single point (16 atoms, 200 k-points, spin-polarised): 25 s on 16 vCPUs (AMD EPYC).", "Our DFT code, r²SCAN relaxation (16 atoms, 5×5×5 k-mesh, spin-polarised, 6 steps): 35 s on 16 vCPUs (AMD EPYC).", "Our DFT code, r²SCAN single point with band energies (16 atoms, 200 k-points, bands at 61 k-points, spin-polarised): 38 s on 16 vCPUs (AMD EPYC).", "Our DFT code, r²SCAN single point with density of states (16 atoms, 75 k-points, 600-point k-mesh for the density of states, spin-polarised): 32 s on 16 vCPUs (AMD EPYC).", "Our DFT code, r²SCAN+SOC single point with density of states (16 atoms, 75 k-points, 600-point k-mesh for the density of states): 1.8 min on 16 vCPUs (AMD EPYC).", "Together these used 70 vCPU-minutes."]}}